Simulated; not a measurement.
{"material": "amorphous Hf₉₃Si₇ oxide", "nominal_atomic_percent": {"Hf": 31.0, "O": 66.67, "Si": 2.33}, "how_its_cells_were_made": "The learned potential PET-MAD-S 1.6 cooled 6 melts of about 100 atoms (starting temperature 4300 to 4500 K) at 96 to 98 K/ps, with its pressure corrected to DFT's, to 45% of their starting temperature, and then to 300 K in a few ps. VASP, in r²SCAN+rVV10 without spin, then relaxed each glass's atoms and volume at 0 K. Springs kept the hot anions from pairing. So fast a quench leaves more disorder than a real glass has, and the composition may really crystallise or unmix.", "cell": "Number 2 of 6. One cell's values scatter about the glass's.", "atoms_in_the_cell": {"Hf": 31, "O": 68, "Si": 3}, "structure": {"method": "A learned potential's quench, last relaxed in r²SCAN+rVV10 by our DFT code.", "cubic_cell_side_angstrom": 10.788, "positions_angstrom": {"Hf": [[1.6, 6.93, 4.97], [8.98, 7.78, 6.92], [8.77, 9.32, 9.58], [6.8, 8.98, 3.93], [8.78, 6.05, 10.41], [1.92, 4.63, 0.82], [0.19, 0.97, 8.77], [2.76, 1.03, 5.71], [3.3, 2.8, 9.0], [1.39, 10.35, 2.48], [5.44, 3.06, 6.8], [7.68, 0.15, 6.7], [4.94, 9.39, 7.46], [4.03, 7.2, 2.77], [3.36, 6.1, 8.63], [7.08, 2.24, 1.65], [5.65, 8.25, 0.19], [10.26, 4.96, 3.31], [10.53, 10.22, 5.14], [1.48, 8.95, 7.67], [0.51, 4.99, 8.04], [8.21, 4.77, 5.92], [2.66, 9.33, 10.65], [4.1, 1.58, 1.61], [10.06, 8.02, 2.06], [5.74, 0.82, 9.89], [5.36, 6.18, 5.93], [7.19, 6.1, 2.55], [5.64, 4.88, 0.12], [2.81, 4.07, 4.02], [8.42, 3.02, 9.09]], "O": [[3.6, 4.5, 10.25], [10.27, 9.04, 8.1], [9.73, 4.65, 9.27], [3.13, 10.56, 1.55], [7.65, 9.18, 7.77], [5.8, 0.6, 1.17], [8.38, 5.45, 4.02], [7.04, 6.73, 0.54], [7.62, 3.31, 7.23], [6.04, 0.29, 7.93], [0.09, 6.9, 3.56], [5.21, 5.68, 1.98], [2.35, 4.3, 7.88], [3.78, 1.3, 10.37], [4.19, 0.51, 4.29], [5.97, 9.46, 5.76], [5.45, 2.71, 8.83], [3.16, 9.88, 6.76], [8.62, 9.39, 5.46], [1.32, 5.63, 9.87], [6.86, 0.14, 3.61], [7.38, 4.24, 1.7], [7.42, 1.87, 10.41], [9.95, 10.71, 10.53], [4.99, 6.6, 9.83], [3.69, 7.92, 0.89], [5.6, 2.31, 3.15], [8.92, 1.51, 1.86], [9.52, 1.16, 5.58], [5.85, 7.06, 4.1], [7.35, 4.61, 9.83], [1.52, 10.29, 9.27], [8.59, 7.21, 8.82], [2.52, 7.97, 9.13], [1.08, 8.81, 1.21], [3.69, 1.74, 7.35], [6.34, 1.52, 5.66], [4.58, 9.59, 9.66], [0.86, 0.25, 6.88], [7.0, 9.66, 10.38], [0.39, 8.42, 5.84], [0.67, 1.1, 1.5], [4.51, 7.43, 7.29], [9.68, 3.6, 4.9], [7.35, 6.63, 6.35], [2.53, 5.77, 2.27], [10.31, 9.73, 3.18], [2.63, 8.19, 3.84], [1.13, 4.95, 4.63], [5.65, 8.59, 2.23], [4.72, 4.9, 7.43], [8.2, 7.99, 2.92], [3.85, 2.96, 5.23], [1.49, 2.27, 9.42], [10.54, 2.96, 7.36], [9.86, 5.86, 6.71], [1.73, 6.72, 7.13], [5.3, 3.02, 0.72], [1.56, 10.74, 4.4], [0.34, 4.04, 1.81], [2.88, 3.13, 2.2], [9.98, 2.32, 10.28], [6.24, 4.43, 5.39], [3.6, 5.87, 4.71], [1.24, 2.4, 5.18], [9.44, 8.03, 0.16], [9.38, 6.02, 1.66], [8.85, 0.85, 8.21]], "Si": [[10.03, 1.26, 0.74], [5.7, 1.1, 4.22], [10.51, 2.49, 5.77]]}}, "density": {"method": "The volume that VASP's r²SCAN+rVV10 gave after the learned potential's quench.", "known_error": "It was 4% from the measured density (root mean square) in 45 oxide glasses and dense films.", "g_per_cm3": 8.87}, "thermal_conductivity": {"method": "Calculated by the harmonic theory of Allen and Feldman, in r²SCAN+rVV10 without spin, by our plane-wave PAW DFT code. That relaxed the cell's atoms again at its volume, to 0.003 eV/Å, and found its force constants by perturbation theory, at 500 eV and Γ. They were interpolated to 4×4×4 wavevectors, with the long-ranged forces of the Born charges. A mode's diffusivity sums its couplings to the others by the heat flux, and we gave that sum's delta function a Gaussian's standard deviation of 1.1 meV, which is four spacings of the lower half of the modes. The modes have Bose–Einstein statistics, and the structure is frozen at every temperature. Anharmonicity, the long free paths of sound waves, any electrons' heat and a film's interfaces are left out.", "known_error": "It usually reads low, and it failed its check on films. For about 55 bulk oxide glasses at room temperature, it gave a median 0.8 of the measured value, and 0.65 to 1.1 for eight in ten. About a quarter of those were measured as diffusivities, which we multiplied by our own heat capacities. For 19 oxide and nitride films the median was 0.8 too, but that range was 0.5 to 1.6, and it predicted the changes between one laboratory's films no better than assuming none. In–Zn and In–Ga–Zn oxides read 0.45 to 0.75, and no oxide of Hf or Zr could be checked. Other temperatures are nearly unchecked, and the cold values can be much lower still, as Si₃N₄'s was at 100 K.", "cautions": ["Some of these results are doubtful; see the notes after them."], "at_300_k_w_per_m_k": 0.815, "along_x_y_and_z_at_300_k_w_per_m_k": [0.843, 0.768, 0.834], "by_temperature_w_per_m_k": {"100 K": 0.402, "150 K": 0.553, "200 K": 0.668, "250 K": 0.753, "300 K": 0.815, "400 K": 0.893, "500 K": 0.938, "600 K": 0.964}, "notes_on_the_results": {"cautions": ["In this cell, some interpolated modes away from Γ are imaginary, and are left out."]}}, "dielectric_response": {"method": "Perturbation theory in r²SCAN+rVV10 by our DFT code, on a shifted 2×2×2 mesh, with the ions' part from the harmonic modes at Γ. One soft mode can dominate that part in a cell.", "known_error": "These weren't themselves checked against measurements. In 356 oxide cells both constants were a median 2% above those of a method in VASP, whose static constant erred by about 25% against measured oxides. That one was 1.6 to 1.8 times too high for five of nine films with much La or Zr, and only 0.4 to 0.6 of the four highest measured constants, those of Nb₂O₅, SrTa₂O₆, LaLuO₃ and a bismuth borate.", "electronic_dielectric_constant": 4.2, "static_dielectric_constant": 22.4, "mean_born_charges_e": {"Hf": 4.97, "O": -2.43, "Si": 3.65}}, "run_times": ["r²SCAN+rVV10 relaxation, perturbation theory with a field and Allen–Feldman sums in our DFT code (102 atoms): 831 s on 16 vCPUs (AMD EPYC)."]}